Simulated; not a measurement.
{"formula": "La3PuO7", "space_group": "Cmcm", "property": "refractive index and optical absorption", "method": {"name": "r²SCAN by independent particles, moved to HSE06's gap, without excitons, local fields, phonons or spin–orbit coupling", "program": "dft", "known_error": "We have no test on magnets, and in our tests on 54 other crystals with direct gaps over 1.2 eV, it missed the refractive index measured below the gap by 3% on average."}, "notes": ["Spin–orbit coupling, which is left out, splits a partly filled f shell, and may change the gap and this spectrum markedly.", "The onsets share the error of HSE06's gap. We have no test on such magnets, and in our tests on four magnetic dioxides of actinides HSE06 missed the measured gap by 0.3 eV on average.", "The remaining notes are on the crystal's structure and ground state.", "A partly filled 5f shell has several states in r²SCAN, and a calculation can end in one that is up to 0.1 eV per atom above the lowest, with another gap and another ranking of the magnetic orders.", "r²SCAN puts the filled 5f levels of plutonium too high and the empty ones too low, so the real gap may be much wider than r²SCAN's, as it was by 1.5 to 2 eV in our tests of three dioxides.", "r²SCAN can choose the wrong magnetic order, or give one to a crystal that really has none."], "caution": "Some of these results are doubtful; see the notes after them.", "values": {"refractive_index_at_long_wavelengths": 2.03, "electronic_permittivity": 4.13, "refractive_index_at_589_nm": 2.08, "refractive_index_at_589_nm_by_polarisation": {"along a": 2.1, "along b": 2.08, "along c": 2.06}, "birefringence_at_long_wavelengths": 0.052, "birefringence_at_589_nm": 0.049, "abbe_number": 28, "onset_of_direct_absorption_at_1_per_μm_eV": 3.16, "onset_above_band_gap_eV": 0.2, "onset_of_direct_absorption_at_10_per_μm_eV": 5.07, "direct_absorption_at_589_nm_per_μm": 0, "efficiency_of_an_ideal_solar_cell_0.5_μm_thick_by_direct_absorption_percent": 2.0}, "structure": {"cell": {"a": 7.849, "b": 11.233, "c": 8.036}, "sites": [["La", "4a", 0, 0, 0], ["La", "8g", 0.2343, 0.2651, 0.25], ["Pu", "4b", 0, 0.5, 0], ["O", "4c", 0, 0.1344, 0.25], ["O", "4c", 0, 0.4229, 0.25], ["O", "4c", 0, 0.8714, 0.25], ["O", "16h", 0.2014, 0.3773, 0.5277]], "relaxed_in": "r²SCAN", "starting_structure": "a calculated one from the Alexandria database"}, "ground_state": {"method": "r²SCAN", "program": "dft", "energy_above_hull_meV_per_atom": 0, "magnetic_order": "antiferromagnetic"}, "notes_on_the_results": {"notes": ["Every transition is moved up by 1.83 eV, which makes the least direct gap 3.05 eV, as in HSE06. The band gap in HSE06 is 2.96 eV, and without phonons nothing is absorbed between the two.", "The transition across r²SCAN's least direct gap is forbidden or nearly so: its Kane energy 2|p|²/m is under 0.01 eV. No transition at that point up to 3.0 eV higher has a mean Kane energy of 1 eV.", "Some polarisation reaches 1 per μm at 3.10 eV, and at 3.95 eV all of them do, a spread of 0.85 eV. By axis, it is first reached at 3.67 eV along a, 3.22 eV along b and 3.10 eV along c. In between, the strongest absorption falls back to 0.42 per μm, at 3.62 eV.", "Up to 10 eV, the mean ε₂, smoothed by 0.1 eV, has peaks of 0.81 at 4.0 eV and 4.7 at 8.8 eV.", "Sunlight (AM1.5G) offers 2.1 mA/cm² above the band gap of 2.96 eV, of which a film 500 nm thick on a mirror, with no reflection at its front, absorbs 0.8 by direct transitions. With only the radiative loss of a perfect absorber with that gap, a film's efficiency would be 2.0%. That is as uncertain as the absorption near the edge.", "The shift exceeds the gap that it corrects, so the strength of the absorption near the edge is uncertain. Where that absorption is strong, the index is uncertain too, even at long wavelengths. In a magnet one shift for all transitions is crude, and those within an ion's own shell, which colour many such crystals, are missing. With Pu, spin–orbit coupling could lower the edge by anything from almost nothing to about 1.2 eV, and no value from this spectrum is corrected for that. If p, d or f levels of Pu form a band edge, spin–orbit coupling mixes them, which can brighten a weak or forbidden transition, though not one that parity forbids, and can shrink the spread between polarisations. r²SCAN misplaces the f levels of La and Pu, so the transitions from or to them are unreliable.", "The order of its spins splits polarisations that the given structure makes alike, so the spread of the onsets is unsure, and the birefringence may owe something to that order.", "The remaining notes are on the crystal's structure and ground state.", "The ground state's moments on plutonium are the spins alone, without the orbital moments that spin–orbit coupling brings. The real moments on plutonium, and their order, may be quite different, or they may vanish."]}, "run_times": {"this_property": ["HSE06 single point with band energies, 2 runs (44 atoms, 12 k-points, bands at 7 k-points, spin-polarised): 53 to 58 min each on 32 vCPUs (Intel Xeon).", "PBEsol+U single point, 2 runs (44 atoms, 4 k-points, spin-polarised): 26 to 47 s each on 4 vCPUs (AMD EPYC).", "PBEsol+U search for the lowest filling of the orbitals (44 atoms, 4 k-points, spin-polarised, light settings): 4.0 min on 4 vCPUs (AMD EPYC).", "r²SCAN single point with independent-particle optics, 2 runs (44 atoms, 75 k-points, spin-polarised): 18 min (1 k-point for the optics, 250 empty bands) and 65 min (336 empty bands, k·p interpolation between the k-points) on 32 vCPUs (Intel Xeon).", "Together these used 104 vCPU-hours."]}}